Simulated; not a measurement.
{"formula": "BaRuPoO6", "space_group": "P312", "property": "band gap", "method": {"name": "HSE06, without phonons or spin–orbit coupling", "program": "dft", "known_error": "In our one test on a magnet of a 4d or 5d metal HSE06's gap was about 2 eV wider than the measured one, and in 44 magnetic insulators of 3d metals it missed by 0.7 eV on average."}, "notes": ["Whether the gap is direct is judged in the zone of the magnetic cell, which is twice as large as the crystal's primitive cell and folds its bands.", "HSE06 with spin–orbit coupling isn't set up here for magnets.", "Spin–orbit coupling, which is left out, may change this gap.", "The remaining notes are on the crystal's structure and ground state.", "Nearly all the compounds of Po from which the hull is built are copies of like elements' compounds, so a missing competing phase is likelier than usual.", "The magnetic orders were compared without spin–orbit coupling, which is strong on Ru, and can change which is lowest.", "r²SCAN can choose the wrong magnetic order, or give one to a crystal that really has none."], "values": {"band_gap_eV": 1.57, "gap_type": "indirect", "least_direct_gap_eV": 1.6, "band_gap_with_spin_orbit_eV": null}, "structure": {"cell": {"a": 5.456, "c": 5.726}, "sites": [["Ba", "1a", 0, 0, 0], ["Ru", "1d", "1/3", "2/3", 0.5], ["Po", "1f", "2/3", "1/3", 0.5], ["O", "6l", 0.0267, 0.3883, 0.6942]], "relaxed_in": "r²SCAN", "starting_structure": "a guess, made by putting other elements into another crystal's structure, with its cell estimated from like compounds, by learned potentials and a fit to DFT's volumes"}, "ground_state": {"method": "r²SCAN", "program": "dft", "energy_above_hull_meV_per_atom": 18, "band_gap_eV": 0.97, "band_gap_with_spin_orbit_eV": 0.9, "magnetic_order": "antiferromagnetic"}, "run_times": {"this_property": ["HSE06 single point with band energies (18 atoms, 32 k-points, bands at 2 k-points, spin-polarised): 4.8 min on 16 vCPUs (Intel Xeon)."]}}